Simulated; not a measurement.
{"formula": "KTl2Zn2F7", "space_group": "I4/mmm", "property": "Bader charges", "method": {"name": "r²SCAN, with Bader's analysis of the density", "program": "our DFT code", "known_error": "In our tests on over 100 crystals, our DFT code's and VASP's mean charges of an element differed by 0.01 e in the median, and by about 0.3 e at most, in perchlorates, where our DFT code's match a calculation with all the electrons."}, "notes": ["A Bader charge is not an oxidation state: in a salt it's usually smaller, and in an alloy it also counts how the atoms share the space.", "Our own script averages the atoms' charges, and gives any maximum of the density on a bond between two like atoms of a non-metal or metalloid to those atoms.", "The values leave out spin–orbit coupling.", "The remaining notes are on the crystal's structure and ground state.", "Without spin–orbit coupling, the gap in r²SCAN of a halide of Tl or Pb is typically about 10% too narrow.", "With spin–orbit coupling a gap in r²SCAN is usually too narrow, so it needn't be nearer the real one than the gap without."], "values": {"mean_charges_e": {"K": 0.9, "Tl": 0.87, "Zn": 1.51, "F": -0.81}, "mean_basin_volumes_Å3": {"K": 17.5, "Tl": 27.7, "Zn": 8.3, "F": 13.4}}, "structure": {"cell": {"a": 4.077, "c": 22.045}, "sites": [["K", "2a", 0, 0, 0], ["Tl", "4e", 0, 0, 0.1849], ["Zn", "4e", 0, 0, 0.4082], ["F", "2b", 0, 0, 0.5], ["F", "4e", 0, 0, 0.3178], ["F", "8g", 0, 0.5, 0.0901]], "relaxed_in": "r²SCAN", "starting_structure": "a calculated one, made by putting other elements into a structure from the Materials Project or the Crystallography Open Database and relaxing it with the learned potential PET-OMat"}, "ground_state": {"method": "r²SCAN", "program": "our DFT code", "energy_above_hull_meV_per_atom": 0, "magnetic_order": "none"}, "run_times": {"this_property": ["Our DFT code, r²SCAN single point with Bader charges (12 atoms, 243 k-points): 21 s on 4 vCPUs (Intel Xeon)."]}}